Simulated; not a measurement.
{"material": "amorphous AlN", "defect": "Se in place of Al", "method": "These results are calculated by density functional theory, in the hybrid HSE06 unless a key names another functional. The film is modelled by 6 periodic cells, with no surface, which were chosen from 12 for a low energy and a wide gap. First the learned potential PET-MAD-S 1.6 quenched them from the melt at about 100 K/ps, with springs to keep hot anions from pairing. r²SCAN then aged each by keeping whichever of over 100 local disturbances lowered it, and r²SCAN+rVV10 relaxed it to zero stress. Plain r²SCAN then relaxed its atoms once more. Each site is a random Al atom of a cell. The film only relaxes about the defect, and isn't melted or annealed with it, so an impurity that was there during growth may be bonded otherwise. Our plane-wave PAW DFT code relaxed each charge at fixed volume and spin, first in r²SCAN (500 eV) from distorted starts and from the neighbouring charges' structures, and then in HSE06 (450 eV) from the best of those, at the k-point (¼, ¼, ¼), with Γ too for the band edges. Spin–orbit coupling and zero-point motion are left out. Charged cells have Kumagai and Oba's correction, and vertical levels that of Gake et al., both in our own code, with the film's dielectric constants from perturbation theory in r²SCAN, at Γ in one to three of its cells.", "known_error": "In our tests, mostly on vacancies, H and main-group guests in oxides and nitrides, a site's thermodynamic level in HSE06 moved by 0.05 eV in VASP at the same structures (root mean square), by 0.2 in a cell four times as large, and by 0.2 with 60% more starts, which moved a mean of six sites by 0.1. Most hardly moved, and a few by 1 eV or more. Those starts moved HSE06's vertical levels by 0.4 eV, and formation energies in both HSE06 and r²SCAN by 0.2, apart from two sites in Si₃N₄. Where we compared them, HSE06's gaps of such cells lay from about 1.5 eV under measured ones (SiO₂ and AlN) to about 1 over (Nb₂O₅), so whether a level near an edge is in a real film's gap isn't settled.", "check_against_measurements": "We found no measured level of an identified defect in an amorphous nitride. In HSE06, eleven vertical levels in amorphous oxides were 0.9 eV from measured absorption, photoemission and detrapping energies (root mean square), which misses our bar of 0.6, though an absorption also has the attraction that these leave out. The error in a change was 1.2 eV, against 2.1 for predicting none. HSE06's thermodynamic levels in two silicate glasses failed against redox potentials in melts: under 80% of pairs were in order, and changes were worse than predicting none. A melt compensates each charge and these cells don't, and the errors follow the defect's charge, by about 1 eV for each unit.", "definitions": "A level is the Fermi level at which two relaxed charges are equal in energy, whatever barrier lies between them. A vertical level keeps the atoms of its first charge, and has no attraction between electron and hole. Each method's edges are its own highest filled and lowest empty levels of the same cell with nothing added. They can be tail states, and they and the film's own traps can lie on the miscoordinated atoms that a fast quench leaves. U is the level at which a charge gains an electron less that at which it loses one. It is given only at sites where every carrier is on or beside the defect, and the spin on the Se changes in both steps with no bond between anions made or broken, so its mean needn't be the difference of the mean levels. A carrier counts as spread if under about half of it lies in a sphere of 15 atoms' volume. So small a cell can't hold a shallow, hydrogen-like state. A state with no unpaired electron is spin-restricted. Each method has its own state of each charge, which is the lowest that it found, except that one with a spread carrier has to be 0.7 eV lower to count, and one with a carrier trapped elsewhere 0.5 eV. Charges that weren't tried can be lower, as the film itself can trap further carriers. A bond is any contact within 0.45 Å of the covalent radii's sum that no third atom bridges at over 80°. Formation energies have the Fermi level at the method's own valence edge, and exchange atoms with trigonal Se and fcc Al. They leave out what the glass itself gained, where undoing the defect shows a gain. If the Se held all the change, its formal valence would be the charge plus 3. An atom's spin or share is that in its Voronoi cell.", "charges_tried": ["+3", "+2", "+1", "0"], "site": "6 of 6", "place_angstrom": [0.54, 1.56, 3.34], "bonds_of_the_Al_that_was_there_in_r2scan": "N at 1.86, N at 1.89, N at 1.97, N at 2.03 Å", "the_host_cells_atoms_by_number_of_bonds_in_r2scan": {"Al": {"4": 51, "5": 3}, "N": {"3": 1, "4": 49, "5": 4}}, "structure_before_relaxing_made_from_the_r2scan_host": {"lattice_angstrom": [[10.345, -0.01, -0.03], [-0.01, 10.449, 0.136], [-0.03, 0.136, 10.866]], "positions_angstrom": {"Al1": [2.64, 5.75, 8.43], "Al2": [3.62, 6.28, 2.15], "Al3": [2.04, 7.48, 6.22], "Al4": [5.3, 8.12, 1.53], "Al5": [7.94, 7.96, 10.66], "Al6": [5.84, 3.14, 5.08], "Al7": [6.92, 2.48, 2.46], "Al8": [7.65, 4.36, 9.12], "Al9": [6.53, 1.86, 7.75], "Al10": [9.34, 6.82, 5.36], "Al11": [10.36, 9.59, 3.05], "Al12": [4.44, 0.67, 1.73], "Al13": [5.62, 0.11, 3.79], "Al14": [2.45, 4.37, 10.92], "Al15": [2.85, 9.92, 7.93], "Al16": [1.67, 7.42, 3.79], "Al17": [7.8, 7.5, 7.73], "Al18": [8.33, 1.03, 4.96], "Al19": [0.64, 2.03, 5.98], "Al20": [1.8, 2.66, 8.92], "Al21": [5.23, 5.73, 10.55], "Al22": [6.14, 2.59, 10.86], "Al23": [9.36, 6.73, 2.47], "Al24": [0.4, 8.05, 8.86], "Al25": [3.15, 2.39, 3.88], "Al26": [5.68, 9.65, 6.61], "Al27": [4.69, 4.04, 8.49], "Al28": [10.06, 10.11, 10.99], "Al29": [8.53, 9.84, 7.49], "Al30": [0.27, 9.4, 5.95], "Al31": [2.78, 9.32, 10.89], "Al32": [9.11, 4.09, 4.35], "Al33": [3.48, 5.15, 5.01], "Al34": [10.17, 5.59, 10.41], "Al35": [7.68, 0.61, 10.3], "Al36": [5.56, 6.44, 7.21], "Al37": [9.65, 2.34, 0.02], "Al38": [3.6, 1.76, 6.74], "Al39": [4.8, 7.65, 4.52], "Al40": [7.97, 4.5, 6.61], "Al41": [4.19, 0.7, 9.64], "Al42": [6.62, 5.7, 3.8], "Al43": [1.18, 4.6, 2.5], "Al44": [5.08, 8.02, 9.23], "Al45": [2.92, 10.09, 4.82], "Al46": [0.63, 4.9, 7.14], "Al47": [1.4, 7.38, 0.96], "Al48": [4.95, 3.97, 2.18], "Al49": [7.71, 8.61, 4.57], "Al50": [1.81, 1.55, 1.06], "Al51": [8.36, 4.76, 1.29], "Al52": [7.67, 10.29, 2.05], "Al53": [9.46, 1.95, 8.0], "N54": [5.98, 4.13, 9.87], "N55": [0.46, 7.91, 2.46], "N56": [3.27, 7.87, 1.24], "N57": [9.7, 2.33, 4.52], "N58": [6.03, 7.5, 10.78], "N59": [3.22, 0.49, 0.4], "N60": [3.07, 8.22, 4.76], "N61": [5.84, 9.87, 2.08], "N62": [0.7, 6.13, 8.79], "N63": [7.28, 4.28, 4.94], "N64": [0.55, 7.65, 5.19], "N65": [1.05, 10.38, 4.45], "N66": [7.84, 1.72, 0.98], "N67": [8.13, 6.94, 3.87], "N68": [2.37, 2.3, 5.52], "N69": [3.87, 0.68, 3.49], "N70": [0.99, 8.83, 10.5], "N71": [4.44, 6.21, 8.76], "N72": [2.98, 4.07, 9.14], "N73": [9.6, 5.1, 5.93], "N74": [1.31, 5.5, 0.75], "N75": [8.6, 8.37, 6.25], "N76": [0.31, 0.53, 1.61], "N77": [4.03, 4.94, 0.94], "N78": [1.45, 8.81, 7.45], "N79": [6.04, 1.22, 9.56], "N80": [8.82, 8.44, 8.93], "N81": [5.07, 6.1, 5.5], "N82": [7.96, 3.04, 7.82], "N83": [8.89, 6.48, 0.65], "N84": [5.23, 2.29, 1.53], "N85": [1.81, 2.74, 2.59], "N86": [3.94, 10.38, 6.47], "N87": [1.17, 2.86, 10.68], "N88": [6.04, 8.19, 7.69], "N89": [8.58, 10.01, 3.69], "N90": [6.69, 1.64, 4.13], "N91": [2.9, 1.29, 8.42], "N92": [3.86, 9.33, 9.39], "N93": [2.34, 5.64, 6.58], "N94": [5.27, 6.83, 2.89], "N95": [7.3, 5.74, 7.82], "N96": [5.13, 2.9, 6.97], "N97": [8.31, 9.46, 0.56], "N98": [9.69, 4.82, 2.73], "N99": [4.41, 3.75, 4.01], "N100": [9.81, 0.56, 6.61], "N101": [7.1, 0.41, 6.77], "N102": [9.38, 1.06, 9.64], "N103": [6.82, 4.38, 2.23], "N104": [5.96, 9.05, 4.88], "N105": [8.92, 4.17, 10.49], "N106": [0.53, 3.06, 7.61], "N107": [2.39, 5.72, 3.46], "Se108": [0.54, 1.56, 3.34]}}, "gap_in_hse06_ev": 3.47, "gap_in_r2scan_ev": 2.75, "levels": [{"charges": "+3/+2", "above_valence_edge_in_hse06_ev": 1.19, "below_conduction_edge_in_hse06_ev": 2.28, "above_valence_edge_in_r2scan_ev": -0.31, "notes_on_hse06": ["Here a carrier lies mainly on the film's atoms beyond the defect's first neighbours at charge +3, in a trap that the film has anyway or that the defect made."]}, {"charges": "+2/+1", "above_valence_edge_in_hse06_ev": -0.51, "below_conduction_edge_in_hse06_ev": 3.98, "above_valence_edge_in_r2scan_ev": -0.99, "notes_on_hse06": ["Here it lies below the valence edge, so charge +2 is at best metastable.", "Here the spin changes on the atoms beside the Se, and hardly on the Se itself."]}, {"charges": "+1/0", "above_valence_edge_in_hse06_ev": 1.79, "below_conduction_edge_in_hse06_ev": 1.68, "above_valence_edge_in_r2scan_ev": 1.09}, {"charges": "+3/+1", "above_valence_edge_in_hse06_ev": 0.34, "below_conduction_edge_in_hse06_ev": 3.13, "above_valence_edge_in_r2scan_ev": -0.65, "notes_on_hse06": ["Here a carrier lies mainly on the film's atoms beyond the defect's first neighbours at charge +3, in a trap that the film has anyway or that the defect made."]}], "vertical_levels": [{"from_charge": "+2", "to_charge": "+1", "above_valence_edge_in_hse06_ev": 1.0, "below_conduction_edge_in_hse06_ev": 2.47}, {"from_charge": "+1", "to_charge": "0", "above_valence_edge_in_hse06_ev": 3.53, "below_conduction_edge_in_hse06_ev": -0.06, "notes_on_hse06": ["Here it lies within the conduction band."]}, {"from_charge": "0", "to_charge": "+1", "above_valence_edge_in_hse06_ev": 0.1, "below_conduction_edge_in_hse06_ev": 3.36}], "states_in_hse06": [{"charge": "+3", "unpaired_electrons": 0, "carriers": "some trapped elsewhere in the film", "lowest_of_the_charges_tried_at_fermi_levels": "below 0.34 eV", "formation_energy_in_r2scan_ev": 5.88, "correction_included_in_hse06_ev": 1.7, "bonds_of_the_added_Se": "N at 1.79, N at 1.84, N at 1.85 Å", "new_bonds_between_anions": ["N64–N65 at 1.61 Å"], "trapped_pairs": [{"what": "two holes, in a new bond", "mainly_on": [{"atom": "N64", "from_the_added_atom_angstrom": 5.4, "bonds": "N at 1.61, Al at 1.86, Al at 1.86, Al at 1.87, Al at 2.06 Å"}, {"atom": "N65", "from_the_added_atom_angstrom": 3.9, "bonds": "N at 1.61, Al at 1.79, Al at 1.86, Al at 2.15 Å"}]}], "other_minima": [{"uncorrected_energy_over_this_in_hse06_ev": 0.5, "unpaired_electrons": 0, "carriers": "on or beside the defect"}, {"uncorrected_energy_over_this_in_hse06_ev": 1.04, "unpaired_electrons": 2}], "unpaired_electrons_tried_in_either_method": [0, 2], "starts": {"HSE06": 3, "r²SCAN": 18}, "largest_force_ev_per_angstrom": 0.042, "relaxed_positions_of_atoms_that_moved_over_0.15_angstrom": {"Al3": [2.19, 7.5, 6.16], "Al5": [7.8, 7.88, 10.79], "Al10": [9.45, 6.92, 5.3], "Al16": [1.88, 7.62, 3.63], "Al24": [0.55, 7.91, 8.84], "Al28": [9.76, 9.73, 10.31], "Al30": [0.19, 9.37, 6.33], "Al43": [1.21, 4.83, 2.5], "Al45": [2.94, 10.11, 4.97], "N60": [3.23, 8.23, 4.78], "N64": [0.71, 7.83, 5.07], "N65": [0.93, 9.38, 4.7], "N68": [2.32, 1.63, 5.42], "N75": [8.75, 8.42, 6.29], "N76": [0.56, 0.63, 2.09], "N80": [8.98, 8.56, 8.95], "N85": [1.72, 2.92, 2.63], "N86": [4.04, 10.28, 6.57], "N88": [6.18, 8.21, 7.75], "Se108": [0.02, 2.22, 2.74]}}, {"charge": "+2", "unpaired_electrons": 1, "carriers": "on or beside the defect", "formation_energy_in_r2scan_ev": 5.57, "correction_included_in_hse06_ev": 0.97, "bonds_of_the_added_Se": "N at 1.79, N at 1.85, N at 1.92 Å", "atoms_with_most_spin": [{"atom": "N76", "spin": 0.71, "from_the_added_atom_angstrom": 2.5, "bonds": "Al at 1.88, Al at 1.93, Al at 1.93 Å"}], "other_minima": [{"uncorrected_energy_over_this_in_hse06_ev": -0.41, "unpaired_electrons": 1, "carriers": "some trapped elsewhere in the film"}, {"uncorrected_energy_over_this_in_hse06_ev": 0.29, "unpaired_electrons": 1, "carriers": "some trapped elsewhere in the film"}], "unpaired_electrons_tried_in_either_method": [1], "starts": {"HSE06": 3, "r²SCAN": 21}, "largest_force_ev_per_angstrom": 0.038, "relaxed_positions_of_atoms_that_moved_over_0.15_angstrom": {"Al18": [8.26, 0.98, 5.11], "Al19": [0.73, 2.03, 6.11], "Al28": [9.97, 9.96, 10.73], "N57": [9.78, 2.42, 4.68], "N68": [2.4, 2.14, 5.55], "N76": [0.47, 0.16, 1.33], "N85": [1.7, 2.62, 2.7], "Se108": [0.31, 1.6, 3.38]}}, {"charge": "+1", "unpaired_electrons": 0, "carriers": "on or beside the defect", "lowest_of_the_charges_tried_at_fermi_levels": "above 0.34 eV and below 1.79 eV", "formation_energy_in_r2scan_ev": 4.58, "correction_included_in_hse06_ev": 0.3, "bonds_of_the_added_Se": "N at 1.84, N at 1.87, N at 1.90 Å", "other_minima": [{"uncorrected_energy_over_this_in_hse06_ev": 1.2, "unpaired_electrons": 2, "carriers": "some trapped elsewhere in the film"}], "unpaired_electrons_tried_in_either_method": [0, 2], "starts": {"HSE06": 2, "r²SCAN": 26}, "largest_force_ev_per_angstrom": 0.036, "relaxed_positions_of_atoms_that_moved_over_0.15_angstrom": {"Al11": [10.39, 9.71, 3.16], "Al18": [8.19, 0.92, 4.93], "Al19": [0.67, 1.4, 5.31], "Al20": [1.99, 2.69, 8.93], "Al30": [0.2, 9.16, 6.0], "Al34": [10.17, 5.75, 10.43], "Al35": [7.75, 0.78, 10.35], "Al37": [10.09, 2.76, -0.88], "Al43": [1.18, 4.76, 2.48], "Al50": [1.96, 1.52, 1.06], "Al53": [9.47, 1.95, 7.78], "N57": [9.66, 2.21, 4.13], "N64": [0.56, 7.47, 5.26], "N65": [1.04, 10.2, 4.67], "N66": [7.62, 1.63, 1.07], "N84": [5.08, 2.33, 1.54], "N85": [1.63, 2.81, 2.57], "N87": [1.4, 2.87, 10.72], "N100": [9.69, 0.64, 6.44], "N106": [0.41, 3.22, 8.16], "Se108": [-0.13, 2.22, 2.4]}}, {"charge": "0", "unpaired_electrons": 1, "carriers": "on or beside the defect", "lowest_of_the_charges_tried_at_fermi_levels": "above 1.79 eV", "formation_energy_in_r2scan_ev": 5.67, "bonds_of_the_added_Se": "N at 1.89, N at 1.92 Å", "atoms_with_most_spin": [{"atom": "N57", "spin": 0.46, "from_the_added_atom_angstrom": 2.5, "bonds": "Al at 1.85, Al at 1.88, Al at 1.90 Å"}, {"atom": "Se108", "spin": 0.32}], "other_minima": [{"uncorrected_energy_over_this_in_hse06_ev": 0.09, "unpaired_electrons": 1}], "unpaired_electrons_tried_in_either_method": [1], "starts": {"HSE06": 2, "r²SCAN": 26}, "largest_force_ev_per_angstrom": 0.014, "relaxed_positions_of_atoms_that_moved_over_0.15_angstrom": {"Al11": [10.39, 9.75, 3.15], "Al18": [8.13, 1.0, 4.93], "Al19": [0.63, 1.42, 5.39], "Al20": [2.0, 2.7, 8.89], "Al25": [2.98, 2.34, 3.91], "Al30": [0.24, 9.22, 6.05], "Al34": [10.17, 5.74, 10.43], "Al35": [7.76, 0.78, 10.36], "Al37": [10.11, 2.75, -0.85], "Al50": [1.97, 1.52, 1.02], "Al53": [9.5, 1.91, 7.8], "N57": [9.48, 2.3, 4.66], "N65": [1.03, 10.25, 4.67], "N66": [7.61, 1.63, 1.08], "N76": [0.46, 0.48, 1.56], "N84": [5.07, 2.33, 1.52], "N85": [1.64, 2.78, 2.54], "N87": [1.45, 2.88, 10.68], "N90": [6.52, 1.63, 4.14], "N106": [0.41, 3.22, 8.16], "Se108": [-0.15, 2.11, 2.29]}}]}